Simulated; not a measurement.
{"material": "Cmcm VB(010) on Fd-3m YPt₂(110)", "family": "joints between two conductors", "design": {"substrate": "YPt2", "film": "VB", "fit": 1}, "method": "One abrupt interface between two stoichiometric slabs in vacuum, at 0 K, with the film strained to the substrate. Indices are on the axes of each space group's standard setting. Each crystal was relaxed beforehand in r²SCAN+rVV10 in VASP. The learned potential PET-MAD ranked its faces and endings, and with D3 chose the arrangement, and but for magnetic metals and some other magnets set the film's thinning and inner displacements and each slab's far face, which DFT holds as they are. r²SCAN+rVV10 in our DFT code (PAW, 480 eV, dipole correction) relaxed up to 6 Å on each side of the interface, and the same atoms of each slab alone, for up to three pairs of endings. The values are those of the pair with the highest work of separation less the cost of its two cuts, which is the potential's less what the bare slabs gain in DFT.", "check_against_measurements": {"summary": "The works were compared with published values for 30 pairs. The 6 pairs of solid elements, whose values rest on estimated surface energies, were 0.27 J/m² off (root mean square), but the 24 of a metal on a carbide, nitride or boride, mostly measured as liquid drops and then raised by 28% (the median by which the solid metals' calculated surface energies exceed their liquids' measured surface tensions), were 1.3 J/m² too high on average, and their differences hardly beat predicting none (1.15 against 1.26 J/m²). The work functions of 41 faces, nearly all of elements, were 0.31 eV off, and 0.11 eV too low on average. Works between other compounds, and the distance, are unchecked. About a fifth of the library was added after this comparison: most of its magnets, ordered alloys and semimetals, every crystal of over 24 atoms, and those with Pr, Nd or a noble gas.", "properties": {"work of separation": {"bar": "missed, with an error in a change of 1.18 J/m², against a bar of 0.45 and 1.44 for predicting no change", "least_change_taken_as_resolved": "1.45 J/m²"}, "contact potential": {"bar": "missed, with an error in a change of 0.41 eV, against a bar of 0.30 and 0.82 for predicting no change", "least_change_taken_as_resolved": "0.45 eV"}}}, "warnings": ["Nothing tests whether the two crystals would react, or whether this interface could be grown. Other faces, endings or oxygen contents can give very different values."], "substrate": {"formula": "YPt2", "space_group": "Fd-3m", "lattice_lengths_A": [7.633, 7.633, 7.633], "face": "(110)", "cells_in_the_ending": 1, "outer_planes_before_relaxing": "Pt₂, Y₂Pt₂ at 1.3 Å, Pt₂ at 2.7 Å", "bare_work_function_eV": 4.39}, "film": {"formula": "VB", "space_group": "Cmcm", "lattice_lengths_A": [3.031, 7.999, 2.955], "face": "(010)", "cells_in_the_ending": 1, "outer_planes_before_relaxing": "V, B at 0.7 Å, B at 1.7 Å, V at 2.4 Å", "note": "The lattice lengths are the unstrained crystal's, and the bare levels the strained film's.", "bare_work_function_eV": 3.82}, "fit": "9 cells of VB(010) on 2 of YPt₂(110), with [103] along [1-1-2], in 82.4 Å² and 168 atoms; the film is strained by +2.8% and −0.6% in the plane and −0.3% along its normal", "values": {"work_of_separation_J_per_m2": 4.06, "shortest_distance_across_A": 2.23, "contact_potential_eV": -0.57}, "standard_errors": {}, "definitions": {"work_of_separation_J_per_m2": "The energy to part the interface into two relaxed slabs, with the film still strained.", "shortest_distance_across_A": "The shortest distance between an atom of the substrate and one of the film.", "contact_potential_eV": "The film's work function less the substrate's, on the bare faces that join."}, "search": ["the learned potential PET-MAD, with D3's dispersion, relaxed 48 placings of 6 pairs of endings, and has a work of separation of 4.27 J/m² for this one", "YPt₂ ends, before relaxing and in one cell of its face, in Pt₂, Y₂Pt₂ at 1.3 Å, Pt₂ at 2.7 Å", "VB ends, before relaxing and in one cell of its face, in V, B at 0.7 Å, B at 1.7 Å, V at 2.4 Å"], "other_endings": ["in the same DFT with YPt₂ ending in Pt, Y₂Pt₂ at 1.3 Å, Pt₂ at 2.7 Å, which ranks 0.31 J/m² behind: contact potential −0.29 eV and work of separation 3.68 J/m² (its joined cell's furthest atom, of Pt, moved 1.49 Å; less sure, for a rearranged joined cell)", "in the same DFT with VB ending in B, V at 0.7 Å, V at 2.3 Å, B at 3.0 Å, which ranks 0.89 J/m² behind: contact potential +0.99 eV and work of separation 3.54 J/m² (its joined cell's furthest atom, of Pt, moved 1.00 Å)"], "bonding": "shortest distance across 2.23 Å (B–Pt, the film's atom first); contacts within 1.17 times their covalent radii and 0.7 Å of both atoms' shortest: B–Pt 6.1 per nm² at 2.23–2.44 Å, V–Pt 26.7 per nm² at 2.39–3.30 Å, B–Y 2.4 per nm² at 3.03 Å, V–Y 7.3 per nm² at 3.09–3.30 Å", "structure": {"cell_A": [[5.397, 7.633, 0.0], [-5.397, 7.633, 0.0], [0.0, 0.0, 38.4]], "symbols": "Y Y Pt Pt Pt Pt Y Y Pt Pt Pt Pt Y Y Pt Pt Pt Pt Y Y Pt Pt Pt Pt Y Y Pt Pt Pt Pt Y Y Pt Pt Pt Pt Y Y Pt Pt Pt Pt Y Y Pt Pt Pt Pt Y Y Pt Pt Pt Pt Y Y Pt Pt Pt Pt V B B V V B B V V B B V V B B V V B B V V B B V V B B V V B B V V B B V V B B V V B B V V B B V V B B V V B B V V B B V V B B V V B B V V B B V V B B V V B B V V B B V V B B V V B B V V B B V V B B V V B B V V B B V", "substrate_atoms": 60, "positions_from_the_learned_potential_A": [[0.0, 5.87, 7.41], [-2.7, 11.31, 7.41], [-1.35, 8.58, 7.74], [-4.05, 8.59, 7.74], [2.7, 6.4, 8.35], [-0.0, 3.14, 8.35], [-2.69, 9.53, 10.12], [-5.39, 7.64, 10.12], [1.35, 4.76, 10.03], [-1.34, 12.41, 10.03], [-0.0, 2.85, 11.3], [2.7, 6.69, 11.3], [0.0, 5.72, 12.67], [2.7, 3.82, 12.67], [-1.35, 8.59, 12.67], [-4.05, 8.59, 12.67], [2.7, 6.68, 14.02], [-0.0, 2.86, 14.02], [-2.69, 9.6, 15.37], [-5.34, 7.55, 15.23], [1.35, 4.77, 15.22], [-1.36, 12.41, 15.27], [0.06, 3.12, 16.8], [2.63, 6.41, 16.8], [0.23, 6.06, 18.42], [2.46, 3.49, 18.41], [-1.35, 8.58, 19.03], [-4.01, 8.58, 17.64], [2.88, 7.36, 19.35], [-0.19, 2.19, 19.34], [0.0, 13.5, 7.41], [2.7, 11.31, 7.41], [4.05, 8.58, 7.74], [1.35, 8.59, 7.74], [-2.7, 6.4, 8.35], [-0.0, 10.78, 8.35], [2.71, 9.53, 10.12], [0.01, 7.64, 10.12], [1.35, 12.4, 10.03], [-1.34, 4.78, 10.03], [-0.0, 10.48, 11.3], [-2.7, 6.69, 11.3], [-0.0, 13.36, 12.67], [2.7, 11.45, 12.67], [4.05, 8.59, 12.67], [1.35, 8.59, 12.67], [-2.7, 6.68, 14.02], [-0.0, 10.49, 14.02], [2.66, 9.62, 15.24], [-0.01, 7.57, 15.37], [1.35, 12.4, 15.47], [-1.35, 4.77, 15.27], [-0.26, 10.5, 16.79], [-2.43, 6.67, 16.8], [-0.29, 13.16, 18.1], [-2.4, 4.01, 18.1], [4.06, 8.57, 17.36], [1.32, 8.6, 17.63], [-3.43, 6.67, 19.29], [0.73, 10.51, 19.29], [-2.25, 9.86, 30.99], [-0.15, 9.43, 30.45], [-1.35, 8.59, 29.43], [0.75, 8.16, 28.78], [-1.35, 8.59, 27.12], [-1.05, 10.71, 26.48], [-2.25, 9.86, 25.46], [-0.15, 9.44, 24.81], [-2.26, 9.85, 23.16], [-0.16, 9.43, 22.49], [-1.35, 8.59, 21.51], [0.73, 8.2, 20.81], [-0.45, 7.32, 30.99], [1.65, 6.89, 30.45], [0.45, 6.04, 29.43], [2.55, 5.62, 28.78], [0.45, 6.04, 27.12], [0.75, 8.17, 26.48], [-0.45, 7.32, 25.46], [1.65, 6.89, 24.81], [-0.45, 7.32, 23.16], [1.64, 6.89, 22.48], [0.46, 6.06, 21.49], [2.55, 5.55, 20.9], [1.35, 4.77, 30.99], [-1.95, 11.98, 30.45], [2.25, 3.5, 29.43], [-1.05, 10.71, 28.78], [2.25, 3.5, 27.12], [2.55, 5.62, 26.48], [1.35, 4.77, 25.46], [-1.95, 11.98, 24.82], [1.35, 4.77, 23.17], [-1.96, 11.97, 22.52], [2.24, 3.48, 21.49], [-1.09, 10.73, 20.91], [-4.65, 8.16, 30.99], [-2.55, 7.74, 30.45], [-3.75, 6.89, 29.43], [-1.65, 6.47, 28.78], [-3.75, 6.89, 27.12], [-3.45, 9.01, 26.48], [-4.65, 8.16, 25.46], [-2.55, 7.74, 24.81], [-4.65, 8.17, 23.14], [-2.54, 7.74, 22.49], [-3.73, 6.89, 21.54], [-1.6, 6.45, 20.91], [-2.85, 5.62, 30.99], [-0.75, 5.19, 30.45], [-1.95, 4.35, 29.43], [0.15, 3.92, 28.78], [-1.95, 4.35, 27.12], [-1.65, 6.47, 26.48], [-2.85, 5.62, 25.46], [-0.75, 5.2, 24.82], [-2.85, 5.62, 23.16], [-0.74, 5.2, 22.53], [-1.95, 4.34, 21.53], [0.15, 3.99, 20.9], [-1.05, 3.08, 30.99], [1.05, 2.65, 30.45], [-0.15, 1.8, 29.43], [-3.45, 9.01, 28.78], [-0.15, 1.8, 27.12], [0.15, 3.92, 26.48], [-1.05, 3.08, 25.46], [1.05, 2.65, 24.81], [-1.05, 3.07, 23.15], [1.05, 2.65, 22.48], [-0.15, 1.82, 21.52], [-3.43, 8.97, 20.81], [0.15, 11.56, 30.99], [2.25, 11.13, 30.45], [1.05, 10.28, 29.43], [3.15, 9.86, 28.78], [1.05, 10.29, 27.12], [1.35, 12.41, 26.48], [0.15, 11.56, 25.46], [2.25, 11.13, 24.81], [0.15, 11.56, 23.16], [2.24, 11.13, 22.5], [1.03, 10.29, 21.54], [3.09, 9.84, 20.85], [1.95, 9.01, 30.99], [4.05, 8.59, 30.45], [2.85, 7.74, 29.43], [4.95, 7.32, 28.78], [2.85, 7.74, 27.12], [3.15, 9.86, 26.48], [1.95, 9.01, 25.46], [4.05, 8.59, 24.8], [1.94, 9.01, 23.14], [4.05, 8.59, 22.47], [2.85, 7.73, 21.52], [5.0, 7.34, 20.85], [3.75, 6.47, 30.99], [0.45, 13.67, 30.45], [-0.75, 12.83, 29.43], [1.35, 12.4, 28.78], [-0.75, 12.83, 27.12], [4.95, 7.32, 26.48], [3.75, 6.47, 25.46], [0.45, 13.68, 24.81], [3.75, 6.47, 23.15], [0.45, 13.68, 22.5], [-0.75, 12.83, 21.53], [1.35, 12.4, 20.89]], "relaxed_positions_A": [[0.0, 5.87, 7.41], [-2.7, 11.31, 7.41], [-1.35, 8.58, 7.74], [-4.05, 8.59, 7.74], [2.7, 6.4, 8.35], [-0.0, 3.14, 8.35], [-2.69, 9.53, 10.12], [-5.39, 7.64, 10.12], [1.35, 4.76, 10.03], [-1.34, 12.41, 10.03], [-0.0, 2.85, 11.3], [2.7, 6.69, 11.3], [0.0, 5.72, 12.67], [2.7, 3.82, 12.67], [-1.35, 8.59, 12.67], [-4.05, 8.59, 12.67], [2.7, 6.68, 14.02], [0.0, 2.86, 14.02], [-2.68, 9.59, 15.37], [-5.36, 7.56, 15.22], [1.35, 4.77, 15.2], [-1.36, 12.4, 15.26], [0.06, 3.13, 16.8], [2.63, 6.4, 16.8], [0.24, 6.06, 18.46], [2.45, 3.49, 18.46], [-1.35, 8.59, 19.06], [-4.01, 8.59, 17.62], [2.87, 7.36, 19.34], [-0.18, 2.18, 19.34], [0.0, 13.5, 7.41], [2.7, 11.31, 7.41], [4.05, 8.58, 7.74], [1.35, 8.59, 7.74], [-2.7, 6.4, 8.35], [-0.0, 10.78, 8.35], [2.71, 9.53, 10.12], [0.01, 7.64, 10.12], [1.35, 12.4, 10.03], [-1.34, 4.78, 10.03], [-0.0, 10.48, 11.3], [-2.7, 6.69, 11.3], [0.0, 13.36, 12.67], [2.7, 11.45, 12.67], [4.05, 8.59, 12.67], [1.35, 8.59, 12.67], [-2.7, 6.68, 14.02], [0.0, 10.49, 14.02], [2.66, 9.61, 15.22], [-0.02, 7.58, 15.37], [1.35, 12.4, 15.44], [-1.34, 4.77, 15.26], [-0.23, 10.52, 16.8], [-2.47, 6.65, 16.8], [-0.32, 13.15, 18.12], [-2.38, 4.02, 18.12], [4.05, 8.58, 17.36], [1.32, 8.59, 17.62], [-3.46, 6.69, 19.31], [0.76, 10.49, 19.31], [-2.25, 9.86, 31.02], [-0.15, 9.43, 30.48], [-1.35, 8.59, 29.46], [0.75, 8.16, 28.81], [-1.35, 8.59, 27.15], [-1.05, 10.71, 26.5], [-2.25, 9.86, 25.49], [-0.15, 9.44, 24.83], [-2.26, 9.86, 23.18], [-0.17, 9.44, 22.51], [-1.35, 8.59, 21.51], [0.74, 8.18, 20.84], [-0.45, 7.32, 31.02], [1.65, 6.89, 30.48], [0.45, 6.04, 29.46], [2.55, 5.62, 28.81], [0.45, 6.04, 27.15], [0.75, 8.16, 26.5], [-0.45, 7.32, 25.49], [1.65, 6.89, 24.83], [-0.44, 7.32, 23.18], [1.65, 6.88, 22.5], [0.47, 6.06, 21.48], [2.56, 5.56, 20.89], [1.35, 4.77, 31.02], [-1.95, 11.98, 30.48], [2.25, 3.5, 29.46], [-1.05, 10.71, 28.81], [2.25, 3.5, 27.15], [2.55, 5.62, 26.5], [1.35, 4.77, 25.49], [-1.95, 11.98, 24.83], [1.35, 4.77, 23.18], [-1.96, 11.98, 22.53], [2.23, 3.48, 21.48], [-1.1, 10.73, 20.9], [-4.65, 8.16, 31.02], [-2.55, 7.74, 30.48], [-3.75, 6.89, 29.46], [-1.65, 6.47, 28.81], [-3.75, 6.89, 27.15], [-3.45, 9.01, 26.5], [-4.65, 8.16, 25.49], [-2.55, 7.74, 24.83], [-4.64, 8.17, 23.18], [-2.53, 7.74, 22.51], [-3.73, 6.9, 21.56], [-1.61, 6.44, 20.9], [-2.85, 5.62, 31.02], [-0.75, 5.19, 30.48], [-1.95, 4.35, 29.46], [0.15, 3.92, 28.81], [-1.95, 4.35, 27.15], [-1.65, 6.47, 26.5], [-2.85, 5.62, 25.49], [-0.75, 5.2, 24.83], [-2.85, 5.62, 23.19], [-0.75, 5.2, 22.53], [-1.96, 4.34, 21.54], [0.14, 3.98, 20.89], [-1.05, 3.08, 31.02], [1.05, 2.65, 30.48], [-0.15, 1.8, 29.46], [-3.45, 9.01, 28.81], [-0.15, 1.8, 27.15], [0.15, 3.92, 26.5], [-1.05, 3.08, 25.49], [1.05, 2.65, 24.83], [-1.06, 3.07, 23.17], [1.05, 2.66, 22.5], [-0.16, 1.81, 21.54], [-3.44, 8.99, 20.84], [0.15, 11.56, 31.02], [2.25, 11.13, 30.48], [1.05, 10.28, 29.46], [3.15, 9.86, 28.81], [1.05, 10.28, 27.15], [1.35, 12.4, 26.5], [0.15, 11.56, 25.49], [2.24, 11.13, 24.84], [0.14, 11.56, 23.19], [2.24, 11.13, 22.52], [1.03, 10.28, 21.56], [3.09, 9.84, 20.87], [1.95, 9.01, 31.02], [4.05, 8.59, 30.48], [2.85, 7.74, 29.46], [4.95, 7.31, 28.81], [2.85, 7.74, 27.15], [3.15, 9.86, 26.5], [1.95, 9.01, 25.49], [4.05, 8.59, 24.83], [1.94, 9.01, 23.18], [4.05, 8.59, 22.51], [2.85, 7.74, 21.54], [5.01, 7.34, 20.87], [3.75, 6.47, 31.02], [0.45, 13.67, 30.48], [-0.75, 12.83, 29.46], [1.35, 12.4, 28.81], [-0.75, 12.83, 27.15], [4.95, 7.32, 26.5], [3.75, 6.47, 25.49], [0.45, 13.68, 24.84], [3.75, 6.47, 23.17], [0.45, 13.68, 22.52], [-0.74, 12.83, 21.54], [1.35, 12.4, 20.89]], "largest_force_eV_per_A": 0.022}, "run_times": ["structure search with the learned potential PET-MAD and D3 (168 atoms): 291 s on 16 vCPUs (AMD EPYC).", "r²SCAN+rVV10 relaxation of a slab in our DFT code, 7 runs (60 to 168 atoms): 56 to 417 s each on 16 vCPUs (AMD EPYC, Intel Xeon).", "r²SCAN+rVV10 single point of a slab in our DFT code, 7 runs (60 to 168 atoms): 75 to 352 s each on 16 vCPUs (AMD EPYC, Intel Xeon)."]}